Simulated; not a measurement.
{"formula": "GdBiI6", "space_group": "C2", "property": "band gap", "method": {"name": "HSE06, without phonons or spin–orbit coupling, but for the values that name the coupling", "program": "dft", "known_error": "In our tests on 56 compounds of Tl, Pb or Bi, HSE06 without spin–orbit coupling missed the measured gap by 0.5 eV on average, and was usually too wide."}, "notes": ["The least direct gap is taken within one spin.", "HSE06's band edges were sought on its k-mesh, at points where the ground state's bands lie at or near their edges, and where its own levels pointed to a narrower gap. So a place that symmetry doesn't fix is usually taken from those bands, and is only rough.", "That is with the moments along c, and is only an estimate, since a magnet's band edges may be other states in the two methods.", "Coordinates of k are in the reciprocal axes of the conventional cell.", "The remaining notes are on the crystal's structure and ground state.", "r²SCAN+rVV10 can choose the wrong magnetic order, or give one to a crystal that really has none."], "caution": "The crystal's structure or ground state is in some doubt; see the notes after the results.", "values": {"band_gap_eV": 3.46, "gap_type": "indirect", "valence_top_at": "near k = (0.2, 0.02, 0.18)", "conduction_bottom_at": "zone-boundary point k = (0.5, 0.5, −0.5)", "least_direct_gap_eV": 3.63, "least_direct_gap_at": "zone-boundary point k = (0, 1, 0)", "band_gap_with_spin_orbit_eV": 2.91}, "structure": {"cell": {"a": 7.568, "b": 13.101, "c": 7.423, "beta": 109.69}, "sites": [["Gd", "2a", 0, 0, 0], ["Bi", "2a", 0, 0.6667, 0], ["I", "4c", 0.2447, 0.8351, 0.2568], ["I", "4c", 0.246, 0.0012, 0.7473], ["I", "4c", 0.25, 0.1638, 0.2531]], "relaxed_in": "r²SCAN+rVV10", "starting_structure": "a calculated one from the Open Quantum Materials Database"}, "ground_state": {"method": "r²SCAN+rVV10", "program": "dft", "energy_above_hull_meV_per_atom": 4, "band_gap_eV": 2.55, "band_gap_with_spin_orbit_eV": 2.0, "magnetic_order": "ferromagnetic", "kind_of_order_is_decided_in_this_method": false}, "notes_on_the_results": {"notes": ["Both edges belong to the majority spin.", "The gap with spin–orbit coupling is HSE06's, less the 0.55 eV that the coupling takes from the gap in r²SCAN+rVV10 on this structure.", "The remaining notes are on the crystal's structure and ground state.", "The magnetic order is undecided, since the lowest states are too close to rank with confidence. The spins lie 7.4 Å or more apart and hardly couple, so they would be paramagnetic at all but the lowest temperatures."]}, "run_times": {"this_property": ["HSE06 single point with band energies (8 atoms, 3×3×3 k-mesh, bands at 9 k-points, spin-polarised): 1.9 min on 16 vCPUs (Intel Xeon)."]}}